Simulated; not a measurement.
{"formula": "TlIn2PaCl8", "space_group": "P2/m", "property": "band gap", "method": {"name": "HSE06, without phonons or spin–orbit coupling, but for the values that name the coupling", "program": "dft", "known_error": "In our three tests on gaps that end in an empty f level, HSE06 without spin–orbit coupling lay 0 to 1.1 eV above the measured optical gap."}, "notes": ["The change that spin–orbit coupling makes to the gap is from HSE06 made self-consistent with it.", "In our tests on five halides of Tl or Pb, HSE06's gap with the coupling was 0.4 to 1.0 eV narrower than the measured one.", "Coordinates of k are in the reciprocal axes of the conventional cell.", "The remaining notes are on the crystal's structure and ground state.", "Few compounds of Pa have been made, so a missing competing phase is likelier than usual."], "caution": "The crystal's structure or ground state is in some doubt; see the notes after the results.", "structure": {"cell": {"a": 5.812, "b": 9.415, "c": 7.362, "beta": 104.98}, "sites": [["Tl", "1a", 0, 0, 0], ["In", "2l", 0.5, 0.2226, 0.5], ["Pa", "1b", 0, 0.5, 0], ["Cl", "2m", 0.5324, 0, 0.2555], ["Cl", "2n", 0.4227, 0.5, 0.2038], ["Cl", "4o", 0.0661, 0.2995, 0.7797]], "relaxed_in": "r²SCAN+rVV10", "starting_structure": "a calculated one from the Alexandria database"}, "values": {"band_gap_eV": 1.82, "gap_type": "direct", "valence_top_at": "zone-boundary point k = (0.5, 0, −0.5)", "conduction_bottom_at": "zone-boundary point k = (0.5, 0, −0.5)", "least_direct_gap_eV": 1.82, "band_gap_with_spin_orbit_eV": 1.64, "gap_type_with_spin_orbit": "indirect, but nearly direct", "least_direct_gap_with_spin_orbit_eV": 1.65}, "ground_state": {"method": "r²SCAN+rVV10", "program": "dft", "energy_above_hull_meV_per_atom": 80, "band_gap_eV": 0.89, "band_gap_with_spin_orbit_eV": 0.75, "magnetic_order": "none"}, "notes_on_the_results": {"notes": ["The valence bands are as high at a point near k = (0.28, 0, −0.39), to within 0.01 eV.", "The coupling changes the ground state's gap by at most a third, and on average narrows its direct gaps by under a third of the least one, so the bands are taken not to be inverted by it.", "The remaining notes are on the crystal's structure and ground state.", "The crystal's relaxation moved far from the starting structure."]}, "run_times": {"this_property": ["HSE06 single point with band energies (12 atoms, 40 k-points, bands at 5 k-points): 2.9 min on 32 vCPUs (Intel Xeon).", "HSE06 single point with band energies, 2 runs (12 atoms): 89 s (12 k-points, bands at 7 k-points) and 1.8 min (24 k-points, bands at 5 k-points) on 16 vCPUs (Intel Xeon).", "HSE06+SOC single point with band energies (12 atoms, 24 k-points, bands at 3 k-points): 14 min on 32 vCPUs (Intel Xeon).", "Together these used 10 vCPU-hours."]}}